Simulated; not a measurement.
{"formula": "Ru", "space_group": "P6_3/mmc", "property": "dilute substitutional solute", "of": {"solute": "Au"}, "method": {"name": "r²SCAN supercell, relaxed in a fixed cell and corrected for its strain", "program": "dft", "known_error": "In pure non-magnetic metals, plain r²SCAN missed 22 measured heats of solution by 0.13 eV on average and up to 0.5, 32 changes of volume by 0.6 Å³ and up to 3.8, with transition metals' the worst, and 18 bindings with a vacancy by 0.07 eV and up to 0.2, and all three heats at saturation were 0.3 to 0.7 eV too high."}, "notes": ["One atom of Au took the place of one of Ru in a supercell of 48 atoms that repeats every 9.4 Å, and the atoms were relaxed in the fixed cell.", "No site between the atoms was calculated. Each relaxation kept its starting symmetry, so a lower form with less would have been missed. Zero-point motion and the entropy of vibrations are left out."], "values": {"replaces": "Ru", "heat_of_solution_from_its_element_eV": 1.36, "heat_of_solution_at_saturation_eV": 1.36, "change_of_volume_Å3_per_solute_atom": 3.4, "strongest_binding_with_a_neighbouring_vacancy_eV": 0.43}, "structure": {"cell": {"a": 2.704, "c": 4.261}, "sites": [["Ru", "2c", "1/3", "2/3", 0.25]], "relaxed_in": "r²SCAN", "starting_structure": "a measured one from the Crystallography Open Database"}, "ground_state": {"method": "r²SCAN", "program": "dft", "energy_above_hull_meV_per_atom": 0, "magnetic_order": "none"}, "notes_on_the_results": {"notes": ["Its heat of solution is 1.36 eV, counted from fcc Au (space group Fm-3m). None of the compounds of Au that were calculated would form first, so the heat at saturation is the same. The higher that is, the less dissolves.", "Relaxing moves the nearest atoms: 12 Ru by 0.05 Å outwards on average. By the cell's stress and the host's bulk modulus, each atom of Au would swell the crystal by 3.4 Å³, or 26% of a mean atom's volume. For the fixed cell's strain, 0.01 eV has been taken off its energy there. No moment was put on the solute.", "Its binding energy with a vacancy of Ru at 2.70 Å is 0.43 eV, so they attract. There the Au moves 0.09 Å towards the empty site. With other neighbours it is 0.43 eV for Ru at 2.64 Å. Each is counted from the solute and the vacancy in cells of their own, with every cell corrected for its strain."]}, "run_times": {"this_property": ["Choice of a supercell: 3 s on 16 vCPUs (AMD EPYC).", "r²SCAN single point, 3 runs (2 atoms, 5,184 k-points): 7 to 11 s each on 4 vCPUs (AMD EPYC), summing to 25 s.", "r²SCAN single point, 8 runs: from 53 s (47 atoms, 3×3×3 k-mesh, spin-polarised) to 4.8 min (47 atoms, 6×6×6 k-mesh) on 16 vCPUs (AMD EPYC), summing to 17 min.", "r²SCAN relaxation in a fixed cell, 8 runs (3×3×3 k-mesh): from 30 s to 97 s (both of those: 48 atoms, 4 steps) on 16 vCPUs, summing to 7.3 min.", "Together these used 6.6 vCPU-hours.", "Its runs, timed or not, include those on the perfect crystal, but not any shared ones behind its elements' energies and its competing phases."]}}